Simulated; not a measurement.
{"formula": "Hg5CrO6", "space_group": "C2/c", "property": "electric field gradients and quadrupole couplings", "method": {"name": "r²SCAN+U (U = 1 eV on Cr)", "program": "dft", "known_error": "These runs use the DFT code's usual PAW data, as the ground state did."}, "notes": ["The gradients are for atoms at rest. Vzz is the tensor's principal value of largest size. A coupling is the size of eQVzz/h, for the isotope's tabulated quadrupole moment Q (Stone, IAEA, INDC(NDS)-0833, 2021). A site's number counts its element's sites in the structure's order.", "Spin–orbit coupling is left out, which can move the gradients at and beside Hg. In our tests it moved some heavy elements' by next to nothing, and Bi's in Bi₂Se₃ by over half.", "The remaining notes are on the crystal's structure and ground state.", "In our tests on oxides, the gap in r²SCAN with a U missed measured ones by 0.5 eV on average, and was about as often too wide as too narrow."], "structure": {"cell": {"a": 11.245, "b": 11.748, "c": 6.677, "beta": 98.05}, "sites": [["Hg", "4a", 0, 0, 0], ["Hg", "8f", 0.1615, 0.226, 0.2909], ["Hg", "8f", 0.226, 0.4245, 0.1955], ["Cr", "4e", 0, 0.6824, 0.25], ["O", "8f", 0.0049, 0.2353, 0.5508], ["O", "8f", 0.1216, 0.3977, 0.791], ["O", "8f", 0.1428, 0.0506, 0.365]], "relaxed_in": "r²SCAN+U (U = 1 eV on Cr)", "starting_structure": "a measured one from the Crystallography Open Database"}, "values": {"sites": {"Hg1": {"Vzz_1e21_V_per_m2": -56.3, "asymmetry": 0.22, "Vzz_axis": "towards a neighbouring O", "isotope": "201Hg", "quadrupole_coupling_size_MHz": 527, "highest_NQR_line_MHz": 265}, "Hg2": {"Vzz_1e21_V_per_m2": -54.5, "asymmetry": 0.09, "Vzz_axis": "towards a neighbouring O", "isotope": "201Hg", "quadrupole_coupling_size_MHz": 510, "highest_NQR_line_MHz": 255}, "Hg3": {"Vzz_1e21_V_per_m2": -49.9, "asymmetry": 0.15, "Vzz_axis": "at 13° to its shortest bond (to O)", "isotope": "201Hg", "quadrupole_coupling_size_MHz": 467, "highest_NQR_line_MHz": 234}, "Cr": {"Vzz_1e21_V_per_m2": -0.92, "asymmetry": 0.64, "isotope": "53Cr", "quadrupole_coupling_size_MHz": 3.35, "highest_NQR_line_MHz": 1.79}, "O1": {"Vzz_1e21_V_per_m2": 3.39, "asymmetry": 0.25, "isotope": "17O", "quadrupole_coupling_size_MHz": 2.1, "highest_NQR_line_MHz": 0.623}, "O2": {"Vzz_1e21_V_per_m2": 3.5, "asymmetry": 0.33, "isotope": "17O", "quadrupole_coupling_size_MHz": 2.17, "highest_NQR_line_MHz": 0.637}, "O3": {"Vzz_1e21_V_per_m2": -11.9, "asymmetry": 0.41, "isotope": "17O", "quadrupole_coupling_size_MHz": 7.35, "highest_NQR_line_MHz": 2.14}}}, "ground_state": {"method": "r²SCAN+U", "program": "dft", "energy_above_hull_meV_per_atom": 0, "magnetic_order": "none"}, "notes_on_the_results": {"notes": ["We haven't compared a gradient at Hg1, Hg2 and Hg3 with measurement, so the known error doesn't cover it."]}, "run_times": {"this_property": ["r²SCAN+U single point with electric field gradients (24 atoms, 96 k-points): 2.9 min on 4 vCPUs (Intel Xeon)."]}}